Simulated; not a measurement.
{"subject": "a clean grain boundary", "material": "Au (fcc)", "boundary": "Σ19 (532)[-111] symmetric tilt boundary", "method": "Plane-wave PAW DFT in our DFT code, at 0 K, without vibrations or spin–orbit coupling. The cell is a periodic bicrystal of 76 atoms, with two equivalent boundaries about 13 Å apart. r²SCAN relaxed its atoms (to 0.01 eV/Å, from a shaken start in place of the program's test for saddles) and its third vector, with the other two held at r²SCAN's bulk lattice. The boundary's energy is the bicrystal's excess over the perfect crystal, on the same k-points in the plane. The work of separation is the energy to part one boundary into two faces in the same repeat, so it has no plastic work and no larger reconstruction. The faces are as the cut leaves them, and may keep part of the boundary. r²SCAN relaxed the faces on a coarser mesh, and their energy is on the bicrystal's. The values in PBEsol and RPBE are single points on r²SCAN's structures, scaled evenly to each method's own bulk volume. The bicrystal's mesh has 64 k-points, a Gaussian smearing of 0.15 eV is extrapolated to none, and the smooth cutoff's middle is 450 eV in r²SCAN, 450 eV in PBEsol and 450 eV in RPBE. The search for lower electronic states was on for these energies.", "search": "Potentials only proposed the structures. 937 trials, many with annealing, varied the grains' slide and the boundary's number of atoms, in repeats of up to 2 coincidence cells. Most ran on the learned potential NEP89, and the learned potential PET-MAD ranked the best. The first two searches, which were independent, ended on the same energy. r²SCAN relaxed 6 candidates, and this is the lowest that ended soundly, or the simplest within 0.003 J/m² plus 0.7% of it. The cut is the weakest that the potential found among 61 flat and wavy ones, with the two weakest compared in r²SCAN.", "lab_check": "This sort missed its lab check, of clean boundaries in metals. The median of three of our higher-energy boundaries stood for a polycrystal. The energies were measured hot, and ours are at 0 K. Works of separation are unchecked.", "our_tests": "These are of samples from all our crystals. Of 62 boundaries searched again, about three times as long and from other seeds, 4 fell by 3 to 5% in energy and no other by over 1%. In 30, grains 1.7 times as thick changed the energy by 1.3% on average (at most 6.5%), and the excess volume by 0.03 Å (10% of its mean). Relaxing 13 again, with no symmetry and the program's own tolerances and test for saddles, left 12 within 0.5%, while one grain of the other transformed. On six, VASP's r²SCAN was within 3% of our DFT code's in the work of separation, and in the energy within 4%, or 0.003 J/m² for a twin of 0.02.", "geometry": {"relation": "The upper grain is the lower one turned by 180° about the boundary's normal.", "disorientation_deg": 46.8, "lower_grain's_directions": {"x": "[-111]", "y": "[1-78]"}, "r²SCAN_lattice_constants_A": [4.124, 4.124, 4.124], "in_series": ["symmetric tilt about [-111], at 46.8° (the tilt angle, which is 0° on (110))"]}, "boundary_energy_J_m2": {"r²SCAN": 0.37, "PBEsol": 0.497, "RPBE": 0.308}, "work_of_separation_J_m2": {"r²SCAN": 1.68, "PBEsol": 1.87, "RPBE": 0.95}, "agreement": "The methods agree on the sign of the boundary's energy, and span 51% of r²SCAN's value. The methods agree on the sign of the work of separation, and span 55% of r²SCAN's value.", "r²SCAN_plain_faces": {"about": "r²SCAN relaxed the perfect crystal's slab, 14 Å thick or more and in its smallest repeat, at the flat cut on this plane that the potential found weakest. Where the grains' planes differ, it's the mean of their two slabs. The work to those faces is the work of that cleaving less the boundary's energy.", "work_of_cleaving_the_perfect_crystal_J_m2": 2.06, "work_of_separation_to_those_faces_J_m2": 1.69}, "r²SCAN_form": {"about": "A bond joins atoms within 3.52 Å. An atom is disturbed if its nearest shells, of twelve or more atoms, lie, as a root mean square, over a tenth of the shortest bond from their places in either grain. A hole's radius is the distance from its middle to the nearest nucleus. Counts are for one boundary.", "excess_volume_A3_per_A2": 0.3, "repeat_in_coincidence_cells": 1, "repeat's_area_A2": 52.4, "the_boundary's_plane_is": "a glide plane", "disturbed_atoms_per_nm2": 30.5, "net_bonds_missing_per_nm2": 22.9, "bonds_cut_in_separation_per_nm2": 26.7, "shortest_distances_A": {"bicrystal": {"Au–Au": 2.72}, "bulk": {"Au–Au": 2.92}}, "roomiest_hole's_radius_A": {"bicrystal": 2.35, "bulk": 2.06}}, "r²SCAN_sites": {"about": "The 11 most disturbed of the boundary's unlike sites, and then the bulk's.", "columns": ["element", "height_over_the_boundary_A", "in_each_repeat", "bonds", "shortest_bond_A", "mean_bond_A", "voronoi_volume_A3", "bader_charge_e"], "rows": [["Au", 0.58, 2, 9, 2.72, 2.8, 17.8, -0.03], ["Au", 0.58, 2, 10, 2.78, 2.89, 18.8, -0.01], ["Au", 0.99, 2, 10, 2.72, 2.91, 19.1, 0.0], ["Au", 1.46, 2, 11, 2.78, 2.88, 17.6, -0.01], ["Au", 1.49, 2, 11, 2.83, 2.94, 18.9, 0.0], ["Au", 2.14, 2, 11, 2.82, 2.95, 19.2, 0.01], ["Au", 2.0, 2, 11, 2.79, 2.91, 18.2, 0.0], ["Au", 2.69, 2, 11, 2.79, 2.89, 18.1, 0.0], ["Au", 3.08, 2, 12, 2.77, 2.91, 17.4, 0.0], ["Au", 3.3, 2, 12, 2.82, 2.92, 17.5, 0.0], ["Au", 4.02, 2, 12, 2.81, 2.93, 17.7, 0.01], ["Au", "bulk", null, 12, 2.92, 2.92, 17.5, 0.0]]}, "r²SCAN_other_forms": [{"repeat_in_coincidence_cells": 2, "boundary_energy_J_m2": 0.384, "excess_volume_A3_per_A2": 0.32}, {"repeat_in_coincidence_cells": 2, "boundary_energy_J_m2": 0.39, "excess_volume_A3_per_A2": 0.33}], "r²SCAN_structure": {"about": "The relaxed bicrystal, in Cartesian Å. One boundary lies at z = 13.01, and the other at about 0.", "cell": [[7.144, 0.0, 0.0], [-2.381, 7.34, 0.0], [0.0, 0.0, 26.021]], "atoms": ["Au -0.75 5.88 0.58", "Au -0.74 3.01 0.58", "Au 6.61 0.27 0.99", "Au 4.11 4.48 1.46", "Au 4.08 1.54 1.49", "Au 1.76 6.08 2.00", "Au 1.72 3.16 2.14", "Au 1.79 0.36 2.69", "Au -0.58 4.70 3.08", "Au 6.53 1.87 3.30", "Au 4.18 6.30 3.66", "Au 4.14 3.33 4.02", "Au 4.17 0.48 4.32", "Au 1.81 4.92 4.65", "Au 1.77 2.05 4.98", "Au -0.58 6.47 5.36", "Au -0.60 3.56 5.70", "Au 6.54 0.68 5.99", "Au 4.18 5.13 6.33", "Au 4.16 2.21 6.68", "Au 1.79 6.66 7.02", "Au 1.79 3.78 7.31", "Au 1.77 0.87 7.65", "Au -0.58 5.29 8.03", "Au -0.62 2.42 8.36", "Au 4.16 6.86 8.69", "Au 4.20 4.01 8.99", "Au 4.15 1.04 9.35", "Au 1.81 5.47 9.71", "Au 1.77 2.64 9.93", "Au -0.60 6.98 10.32", "Au -0.53 4.18 10.87", "Au 6.58 1.26 11.01", "Au 4.25 5.80 11.52", "Au 4.23 2.86 11.55", "Au 1.72 7.07 12.02", "Au 1.93 4.33 12.43", "Au 1.94 1.46 12.43", "Au 5.51 1.46 13.59", "Au 5.50 4.33 13.59", "Au -1.85 7.07 14.00", "Au 0.65 2.86 14.47", "Au 0.68 5.80 14.50", "Au 3.01 1.26 15.01", "Au 3.04 4.18 15.15", "Au 2.97 6.98 15.70", "Au 5.35 2.64 16.09", "Au -1.77 5.47 16.31", "Au 0.58 1.04 16.67", "Au 0.63 4.01 17.03", "Au 0.59 6.86 17.33", "Au 2.96 2.42 17.66", "Au 2.99 5.29 17.99", "Au 5.34 0.87 18.37", "Au 5.36 3.78 18.71", "Au -1.78 6.66 19.00", "Au 0.59 2.21 19.34", "Au 0.60 5.13 19.69", "Au 2.97 0.68 20.03", "Au 2.97 3.56 20.32", "Au 2.99 6.47 20.66", "Au 5.34 2.05 21.04", "Au 5.38 4.92 21.37", "Au 0.60 0.48 21.70", "Au 0.56 3.33 22.00", "Au 0.61 6.30 22.36", "Au 2.96 1.87 22.72", "Au 2.99 4.70 22.94", "Au 5.36 0.36 23.33", "Au 5.29 3.16 23.88", "Au -1.82 6.08 24.02", "Au 0.51 1.54 24.53", "Au 0.54 4.48 24.56", "Au 3.04 0.27 25.03", "Au 2.83 3.01 25.44", "Au 2.82 5.88 25.44"]}, "run_times": ["search for the boundary's low forms, on the learned potential NEP89 (in LAMMPS) and the learned potential PET-MAD, 2 runs: 374 to 397 s each on 16 vCPUs (AMD EPYC).", "r²SCAN relaxation of the bulk, in our DFT code (1 atoms): 11 s on 16 vCPUs (AMD EPYC).", "r²SCAN relaxation of one form of the boundary, with single points of it and of the perfect crystal, in our DFT code, 3 runs (74 to 76 atoms): 217 to 267 s each on 16 vCPUs (AMD EPYC, AMD EPYC 9R45).", "r²SCAN relaxation of one form of the boundary, with single points of it and of the perfect crystal, in our DFT code, 2 runs (150 to 152 atoms): 463 to 814 s each on 32 vCPUs (Intel Xeon).", "r²SCAN relaxation of one form of the boundary, with single points of it and of the perfect crystal, in our DFT code (148 atoms): 34 s on one H100.", "r²SCAN single points of the bicrystal and the perfect crystal, in our DFT code, 3 runs (76 to 152 atoms): 54 to 82 s each on one H100.", "search for the weakest cut, on the learned potential PET-MAD (76 atoms): 78 s on 16 vCPUs (Intel Xeon).", "r²SCAN relaxation and single point of the cleaved cell, in our DFT code, 3 runs (42 to 76 atoms): 26 to 41 s each on one H100.", "PBEsol relaxation of the bulk, in our DFT code (1 atoms): 11 s on 16 vCPUs (AMD EPYC).", "PBEsol single points of the bicrystal and the perfect crystal, in our DFT code (76 atoms): 39 s on one H100.", "PBEsol single point of the cleaved cell, in our DFT code (76 atoms): 19 s on one H100.", "RPBE relaxation of the bulk, in our DFT code (1 atoms): 11 s on 16 vCPUs (AMD EPYC).", "RPBE single points of the bicrystal and the perfect crystal, in our DFT code (76 atoms): 38 s on one H100.", "RPBE single point of the cleaved cell, in our DFT code (76 atoms): 20 s on one H100.", "search for the perfect crystal's weakest flat cut, on the learned potential PET-MAD (42 atoms): 21 s on 8 vCPUs (AMD EPYC)."]}